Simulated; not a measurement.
{"formula": "RbGdCdSe3", "space_group": "Cmcm", "property": "magnetic ground state among collinear orders", "method": {"name": "r²SCAN+rVV10", "program": "dft", "known_error": "On compounds whose moments are Gd's in our tests, it told rightly whether a magnet has a net moment or is an antiferromagnet in 74 of 88, and gave a net moment to 14 of the 68 antiferromagnets. Its competing phases and elements may have used any of our builds. Put on one zero, their energies agreed within 0.13 meV per atom in nine of ten, but about one magnetic run in fifty ended in another state."}, "notes": ["The moments are spins alone, and a site's is that within a sphere whose radius is about 0.4 of its atom's shortest bond.", "The gap in r²SCAN+rVV10 is typically 20 to 30% too narrow, by our tests."], "caution": "Some of these results are doubtful; see the notes after them.", "structure": {"cell": {"a": 4.268, "b": 15.063, "c": 11.124}, "sites": [["Rb", "4c", 0, 0.2549, 0.25], ["Gd", "4a", 0, 0, 0], ["Cd", "4c", 0, 0.5405, 0.25], ["Se", "4c", 0, 0.9335, 0.25], ["Se", "8f", 0, 0.3726, 0.5489]], "relaxed_in": "r²SCAN+rVV10", "starting_structure": "a calculated one, made by putting other elements into a structure from the Materials Project or the Crystallography Open Database and relaxing it with the learned potential PET-OMat"}, "values": {"magnetic_order": "antiferromagnetic", "kind_of_order_is_decided_in_this_method": true, "net_moment_μB_per_formula_unit": 0.0, "site_moments_μB": {"Gd": [6.99, -6.99]}, "list_of_orders": [{"order": "the ground state's order (spins opposed in all of the Gd–Gd pairs at 4.27 Å, all at 5.56 Å and half at 7.83 Å)", "energy_meV_per_magnetic_atom": -2.2}, {"order": "spins opposed in all of the Gd–Gd pairs at 4.27 Å, half at 5.56 Å and half at 7.83 Å", "energy_meV_per_magnetic_atom": -1.7}, {"order": "spins opposed in all of the Gd–Gd pairs at 4.27 Å, none at 5.56 Å and half at 7.83 Å", "energy_meV_per_magnetic_atom": -1.4}, {"order": "spins opposed in none of the Gd–Gd pairs at 4.27 Å, all at 5.56 Å and all at 7.83 Å", "energy_meV_per_magnetic_atom": -0.9}, {"order": "parallel spins", "energy_meV_per_magnetic_atom": 0}]}, "ground_state": {"method": "r²SCAN+rVV10", "program": "dft", "energy_above_hull_meV_per_atom": 17}, "notes_on_the_results": {"notes": ["By their coarse meshes of k-points, the list's energies can be several meV off.", "Spins are opposed in all of the Gd–Gd pairs at 4.27 Å and in all at 5.56 Å. The spins form alternating (112) layers, 3.3 Å apart. The pairs that Se bridges at over 140° are Gd–Se–Gd at 5.56 Å (140°), all opposed.", "This is the lowest state found from nine collinear starts. The list's distances and energies, per Gd, are from rougher runs with fewer k-points, on the structure relaxed from parallel spins. With the full k-points, and relaxed only where that promised a gain, this state lies 1.9 meV per Gd below parallel spins. Relaxing this order promised next to no gain, so its structure is the one to which the parallel start relaxed. The list leaves out further states, from −0.8 up."]}}